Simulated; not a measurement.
{"material": "Al0.67Sc0.33N with La on 16.7% of the cation sites, as a (0001) film at 0% biaxial strain", "series": ["Wurtzites with 8 La on cation sites, in a cell of 48 formula units, as a film at 0% strain: the host changes", "Al0.67Sc0.33N with 8 X on cation sites, in a cell of 48 formula units, as a film at 0% strain: the element X changes", "Al0.67Sc0.33N with n La on cation sites, in a cell of 48 formula units, as a film at 0% strain: the number n changes", "Al0.67Sc0.33N with 8 La on cation sites, in a cell of 48 formula units, as a film: the strain changes"], "method": "Plane-wave PAW DFT in our DFT code, with static nuclei, in a neutral periodic cell of 48 formula units, Al24Sc16La8N48. Structures were searched with the learned potential PET-MAD, which also proposed the steps, and relaxed on r²SCAN+rVV10's forces at the k-point (¼, ¼, ¼). Values in r²SCAN, PBEsol and LDA are each relaxed again in that functional, on its own lattice, and HSE06's are single points on the r²SCAN+rVV10 structures. Energies, gaps and charges are taken on four k-points that include Γ, after a search for lower electronic states, which also tries spin in the main method, and in the others if the gap is narrow. A gap is between the last filled and the first empty level there, a defect's included. The smooth cutoff is centred at 570 eV, or 510 eV in HSE06. The film is a bulk cell with no surfaces, whose plane is held at this strain from the same composition's stress-free wurtzite phase (positive is tensile). Its height is free. The cations are in one fixed quasi-random arrangement. Coordinations are Hoppe's effective ones, with their weighted bond lengths. The layered structure is the wurtzite's own cell, relaxed with each column's mean buckling held at zero, so it needn't be a minimum. Two cells' levels are lined up by the mean electrostatic potential at their N atoms. There is no vibrational, surface or interface energy.", "known_errors": ["The checks against measurements give mean differences, for r²SCAN+rVV10 unless another method is named. Our marks were set beforehand. A value's is in brackets, and changes between compositions or stresses have to be within 50% of their size, with 80% going the right way.", "The lattice constant a, against AlScN and GaScN films: 0.8% off on 13 values (mark 1%); the changes are 31% off; 9 of 9 go the right way. This met our marks.", "The ratio c/a, against AlScN, AlBN, GaScN and ZnMgO films: 0.9% off on 20 values (mark 1.5%); the changes are 33% off; 12 of 12 go the right way. This met our marks.", "The HSE06 gap, against AlScN, AlBN, AlYN and ZnMgO films: 12% off on 13 values (mark 10%); the changes are 39% off; 7 of 8 go the right way. This missed our marks.", "The dopant's share past which rock salt is lower than wurtzite, against where it first appears in films: 33% off on 4 values (mark 25%). This missed our marks. It's 49% against 35 to 40% in AlScN, 37% against 58% in ZnMgO, and 19% against 30% in AlCrN.", "Other dopants weren't checked, nor the effects of vacancies or strain.", "VASP's r²SCAN+rVV10 differs by 1% on 7 energies (of 339 meV per formula unit on average).", "In undoped crystals, on 33 energies (of 350 meV per formula unit on average), the differences from the RPA are 3% for r²SCAN+rVV10, 5% for r²SCAN, 9% for PBEsol, 6% for LDA and 4% for HSE06.", "A doped cell's stress-free phases are searched twice, the second time harder. So a lower form may remain.", "Another quasi-random arrangement of the dopants changed 36 energies between phases by 5% on average, and 27 meV per formula unit at most."], "doubts": ["Some of these results are doubtful; see the notes after them."], "energy_over_the_wurtzite_phase_meV_per_formula_unit": {"layered hexagonal (held flat)": {"r²SCAN+rVV10": 253.2, "r²SCAN": 256.9, "PBEsol": 215.0, "HSE06": 255.2, "methods_agree_on_the_sign": "yes among these, but there is no value in LDA"}}, "lowest_of_these": {"r²SCAN+rVV10": "wurtzite", "r²SCAN": "wurtzite", "PBEsol": "wurtzite", "LDA": "wurtzite", "HSE06": "wurtzite"}, "changes": {"from": "Al0.67Sc0.33N with La on 16.7% of the cation sites, stress-free", "the layered hexagonal (held flat) phase's energy over the wurtzite phase's, in meV per formula unit": {"r²SCAN+rVV10": 103.0, "r²SCAN": 100.5, "PBEsol": 100.0, "HSE06": 108.2, "methods_agree_on_the_sign": "yes among these, but there is no value in LDA"}, "the wurtzite phase's gap, in eV": {"r²SCAN+rVV10": -0.01, "r²SCAN": 0.0, "PBEsol": 0.0, "LDA": 0.0, "HSE06": 0.0, "methods_agree_on_the_sign": "too close to tell"}, "the wurtzite phase's last filled and first empty levels, in eV": {"HSE06": [0.0, 0.0]}}, "phases": {"wurtzite": {"search": "PET-MAD relaxed 17 starts, of which 17 kept this phase, and r²SCAN+rVV10 refined 2.", "r²SCAN+rVV10": {"a_A": 3.417, "c_A": 5.159, "c_over_a": 1.51, "mean_u": 0.3998, "least_and_most_buckling_of_a_column_A": [0.2, 0.72], "volume_per_cation_site_A3": 26.08, "by_element": {"Al": {"coordination": 3.9, "bond_A": 1.922, "bader_charge_e": 2.48}, "Sc": {"coordination": 4.1, "bond_A": 2.112, "bader_charge_e": 1.87}, "La": {"coordination": 4.2, "bond_A": 2.377, "bader_charge_e": 1.81}, "N": {"coordination": 3.4, "bond_A": 1.99, "bader_charge_e": -2.16}}, "mean_stress_in_the_plane_GPa": 0.0}, "r²SCAN": {"a_A": 3.423, "c_A": 5.174}, "PBEsol": {"a_A": 3.419, "c_A": 5.129}, "LDA": {"a_A": 3.392, "c_A": 5.079}, "gap_eV": {"r²SCAN+rVV10": 2.48, "r²SCAN": 2.5, "PBEsol": 2.1, "LDA": 2.12, "HSE06": 3.24}}, "layered hexagonal (held flat)": {"r²SCAN+rVV10": {"a_A": 3.417, "c_A": 4.854, "c_over_a": 1.421, "mean_u": 0.5, "least_and_most_buckling_of_a_column_A": [0.0, 0.0], "volume_per_cation_site_A3": 24.54, "by_element": {"Al": {"coordination": 3.5, "bond_A": 1.883, "bader_charge_e": 2.48}, "Sc": {"coordination": 4.2, "bond_A": 2.091, "bader_charge_e": 1.86}, "La": {"coordination": 4.1, "bond_A": 2.339, "bader_charge_e": 1.77}, "N": {"coordination": 3.2, "bond_A": 1.956, "bader_charge_e": -2.16}}, "mean_stress_in_the_plane_GPa": -12.9}, "r²SCAN": {"a_A": 3.423, "c_A": 4.918}, "PBEsol": {"a_A": 3.419, "c_A": 4.745}, "gap_eV": {"r²SCAN+rVV10": 1.57, "r²SCAN": 1.65, "PBEsol": 1.19, "HSE06": 2.17}, "last_filled_and_first_empty_levels'_shifts_from_the_wurtzite_phase_eV": {"HSE06": [0.5, -0.58]}}}, "r²SCAN+rVV10_structure_of_the_wurtzite_phase": {"cell_A": [[10.25, 0.0, 0.0], [0.0, 11.836, 0.0], [0.0, 0.0, 10.319]], "fractional_positions": {"Al": "0.0022 0.0075 0.0059; 0.1667 0.2363 0.0179; 0.9897 0.1487 0.2456; 0.9940 0.9971 0.4978; 0.9970 0.1445 0.7540; 0.1637 0.9316 0.2513; 0.0252 0.5071 0.5140; 0.0011 0.6775 0.7742; 0.1566 0.9248 0.7571; 0.3472 0.1628 0.2532; 0.5011 0.4014 0.2732; 0.5147 0.2474 0.4940; 0.3529 0.5019 0.0150; 0.4922 0.7562 0.0136; 0.4992 0.9283 0.2512; 0.4797 0.7606 0.4952; 0.4925 0.9169 0.7600; 0.8468 0.2368 0.0022; 0.6706 0.1746 0.2422; 0.8419 0.2317 0.4998; 0.6733 0.1546 0.7602; 0.8318 0.9299 0.2472; 0.6337 0.5039 0.4625; 0.8398 0.9235 0.7734", "Sc": "0.1818 0.4138 0.2244; 0.0080 0.4893 0.0006; 0.1711 0.7626 0.9829; 0.1513 0.7655 0.5174; 0.3259 0.9987 0.0037; 0.4913 0.2525 0.9869; 0.3331 0.9937 0.4876; 0.3313 0.1537 0.7417; 0.5070 0.4074 0.7054; 0.3350 0.6875 0.2420; 0.3422 0.5240 0.4769; 0.3306 0.6810 0.7462; 0.6645 0.0046 0.9893; 0.8520 0.3896 0.2844; 0.8294 0.7640 0.9926; 0.6479 0.6790 0.2350", "La": "0.1544 0.2511 0.4738; 0.1968 0.4122 0.7666; 0.0008 0.6753 0.2441; 0.6688 0.0192 0.5012; 0.8464 0.3968 0.7187; 0.6707 0.4704 0.0348; 0.8074 0.7471 0.5180; 0.6388 0.6554 0.7652", "N": "0.0002 0.9982 0.1888; 0.1672 0.2265 0.2084; 0.9697 0.1409 0.4269; 0.1738 0.4472 0.4342; 0.9958 0.9905 0.6910; 0.1494 0.2223 0.7007; 0.0054 0.1633 0.9465; 0.1929 0.4055 0.0040; 0.9972 0.4811 0.1953; 0.1814 0.7850 0.1810; 0.9995 0.6583 0.4713; 0.1492 0.9305 0.4361; 0.0236 0.5294 0.7071; 0.1516 0.7655 0.7289; 0.0010 0.6663 0.9646; 0.1509 0.9352 0.9385; 0.3348 0.0071 0.2105; 0.5019 0.2539 0.1934; 0.3714 0.1613 0.4375; 0.4897 0.4008 0.4558; 0.3274 0.9850 0.7015; 0.5215 0.2266 0.6823; 0.3205 0.1677 0.9464; 0.4790 0.4189 0.9163; 0.3731 0.5033 0.2012; 0.4913 0.7799 0.1907; 0.3189 0.6982 0.4464; 0.4965 0.9067 0.4314; 0.3588 0.5231 0.6752; 0.4873 0.7767 0.6782; 0.3478 0.6597 0.9565; 0.4892 0.9032 0.9425; 0.6614 0.0127 0.2088; 0.8382 0.2288 0.1843; 0.6781 0.2087 0.4211; 0.9064 0.3828 0.4795; 0.6633 0.9915 0.7432; 0.8325 0.1952 0.6796; 0.6773 0.1797 0.9419; 0.8560 0.3891 0.9502; 0.6713 0.4783 0.2723; 0.8096 0.7772 0.2003; 0.6088 0.6591 0.4395; 0.8512 0.9191 0.4297; 0.6677 0.4923 0.6428; 0.8411 0.7619 0.7577; 0.6502 0.6686 0.0010; 0.8464 0.9388 0.9541"}}, "notes_on_the_results": {"doubts": ["In LDA, the layered phase distorted past our own limit of 0.40 Å rms. It ended 0.40 Å rms from that lattice's sites."]}, "run_times": ["one phase's search with PET-MAD, and its r²SCAN+rVV10 relaxations in our DFT code, 2 runs (96 atoms): 278 to 316 s each on 8 vCPUs (AMD EPYC).", "one phase's r²SCAN+rVV10 relaxations in our DFT code as a clamped film, with starts and steps from PET-MAD (96 atoms): 185 s on 8 vCPUs (AMD EPYC).", "one route's r²SCAN+rVV10 relaxations and elastic bands in our DFT code, with starts and steps from PET-MAD (96 atoms): 1,553 s on 8 vCPUs (Intel Xeon).", "r²SCAN+rVV10 single points in our DFT code, with a search for lower electronic states and Bader charges (96 atoms): 550 s on 8 vCPUs (AMD EPYC).", "the phases, bands and saddle relaxed again in r²SCAN, in our DFT code, with steps from PET-MAD (96 atoms): 917 s on 8 vCPUs (Intel Xeon).", "r²SCAN single points in our DFT code, with a search for lower electronic states (96 atoms): 264 s on 8 vCPUs (AMD EPYC).", "the phases, bands and saddle relaxed again in PBEsol, in our DFT code, with steps from PET-MAD (96 atoms): 1,404 s on 8 vCPUs (Intel Xeon).", "PBEsol single points in our DFT code, with a search for lower electronic states (96 atoms): 350 s on 8 vCPUs (Intel Xeon).", "the phases, bands and saddle relaxed again in LDA, in our DFT code, with steps from PET-MAD (96 atoms): 1,397 s on 8 vCPUs (Intel Xeon).", "LDA single points in our DFT code, with a search for lower electronic states (96 atoms): 76 s on 8 vCPUs (Intel Xeon).", "HSE06 single points in our DFT code, with a search for lower electronic states (96 atoms): 6,178 s on 16 vCPUs (Intel Xeon)."]}